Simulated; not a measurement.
{"formula": "InGaS3", "space_group": "P6_1", "property": "effective masses", "method": {"name": "r²SCAN without spin–orbit coupling or phonons, as the bare bands' conductivity masses, averaged over each edge's carriers at 300 K", "program": "The DFT code and BoltzTraP2 26.3.1", "known_error": "We have no test on bands as narrow as its holes', whose masses depend strongly on the functional, and whose real carriers often hop as small polarons, while in our tests the electrons' masses of 12 semiconductors were 8% off HSE06's."}, "notes": ["A carrier's mass is the harmonic mean over directions.", "The distance to the next band is the least at one k-point, among the states within 0.1 eV of the edge.", "Coordinates of k are in the reciprocal axes of the conventional cell.", "The remaining notes are on the crystal's structure and ground state.", "The gap in r²SCAN is typically 20 to 30% too narrow, by our tests."], "structure": {"cell": {"a": 6.777, "c": 18.056}, "sites": [["In", "6a", 0.003, 0.3323, 0], ["Ga", "6a", 0.0152, 0.3319, 0.6387], ["S", "6a", 0.0021, 0.7074, 0.011], ["S", "6a", 0.0295, 0.6596, 0.3523], ["S", "6a", 0.0399, 0.366, 0.1489]], "relaxed_in": "r²SCAN", "starting_structure": "a calculated one from the Materials Cloud three-dimensional crystals database, as copied in the data set Massive Atomic Diversity"}, "values": {"electron_mass_mₑ": 0.27, "electron_density_of_states_mass_mₑ": 0.26, "effective_density_of_conduction_states_at_300_K_per_cm3": 3.4e+18, "conduction_bottom_at": "Γ", "distance_to_the_next_conduction_band_eV": 0.38, "hole_mass_mₑ": 3.6, "hole_masses_by_direction_mₑ": {"in the ab plane": 5.5, "along c": 2.1}, "hole_density_of_states_mass_mₑ": 8.1, "effective_density_of_valence_states_at_300_K_per_cm3": 5.8e+20, "valence_top_at": "near k = (0.06, 0.11, 0.33)", "distance_to_the_next_valence_band_eV": 0.0}, "ground_state": {"method": "r²SCAN", "program": "dft", "energy_above_hull_meV_per_atom": 0, "magnetic_order": "none"}, "run_times": {"this_property": ["r²SCAN single point with band energies, 6 runs (30 atoms, 32 k-points): from 19 s (bands at 16 k-points) to 2.9 min (bands at 320 k-points) on 16 vCPUs (AMD EPYC), summing to 7.8 min.", "r²SCAN single point with band energies (30 atoms, 32 k-points, bands at 1 k-point): 37 s on 4 vCPUs (AMD EPYC).", "BoltzTraP2, band interpolation and Boltzmann transport (30 atoms, 16 bands, 133 irreducible k-points): 15 s on 4 vCPUs (AMD EPYC).", "Together these used 2.1 vCPU-hours."]}}